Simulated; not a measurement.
{"formula": "Ba2Ca2BiSbS", "space_group": "I4mm", "property": "surface energy and band edges", "of": {"face": "(1 0 1)", "terminations": ["Ba, with Sb at 1.01 Å beneath it as cut", "CaS, with Ba at 0.87 Å and Bi at 1.87 Å beneath it as cut"]}, "method": {"name": "r²SCAN+rVV10 on a slab, with HSE06 for the band edges that are marked so", "program": "dft", "known_error": "We haven't tested such a face's values against measurement."}, "notes": ["The cut breaks 4.1 Ba–Bi (3.80 Å), 4.1 Ba–Sb (3.80 Å), 2.0 Ba–S (3.14 Å), 2.0 Ca–Bi (3.51 Å), 2.0 Ca–S (2.62 Å) and 2.0 Ca–Sb (3.45 Å) bonds per nm², for the two new faces together.", "The slab's two sides differ, so its energy and stress are their means, and any pair of numbers is in the order of the terminations.", "The slab is bare and stoichiometric. A learned potential (PET-OMat) chose its cut and starting positions, from which r²SCAN+rVV10 relaxed it, with its middle held. A reconstruction may have been missed.", "The remaining notes are on the crystal's structure and ground state.", "The ground state's two gaps alone don't show whether spin–orbit coupling has inverted the bands.", "Without spin–orbit coupling, the gap in r²SCAN+rVV10 of a compound of Pb, Bi or Po can be far wider than the real one, as it is in PbTe and Bi₂Te₃.", "With spin–orbit coupling a gap in r²SCAN+rVV10 is usually too narrow, unless the bands are inverted, so it needn't be nearer the real one than the gap without."], "caution": "Some of these results are doubtful; see the notes after them.", "structure": {"cell": {"a": 5.241, "c": 18.062}, "sites": [["Ba", "2a", 0, 0, 0], ["Ba", "2a", 0, 0, 0.3472], ["Ca", "4b", 0, 0.5, 0.1715], ["Bi", "2a", 0, 0, 0.8003], ["Sb", "2a", 0, 0, 0.5471], ["S", "2a", 0, 0, 0.1733]], "relaxed_in": "r²SCAN+rVV10", "starting_structure": "a calculated one from the Open Quantum Materials Database", "slab": {"atoms": 28, "thickness_A": 20.1, "surface_cell": {"a": 5.24, "b": 9.76, "gamma": 105.6}}}, "values": {"mean_surface_energy_J_per_m2": 0.66, "ionisation_energy_eV": null, "electron_affinity_eV": null, "mean_tensile_surface_stress_averaged_over_directions_N_per_m": 0.4, "outer_atoms_move_out_from_slab_middle_A": [{"Ba": -0.48}, {"Ca": -0.21, "S": 0.18}]}, "ground_state": {"method": "r²SCAN+rVV10", "program": "dft", "energy_above_hull_meV_per_atom": 0, "magnetic_order": "none"}, "notes_on_the_results": {"notes": ["Once relaxed, the slab seems to have an electric field inside, which tilts its levels from one face to the other. So its levels are unreliable, and aren't given as values.", "The values leave out spin–orbit coupling, which takes the crystal's gap from 0.80 to 0.39 eV, and can move both band edges. If it inverts the bands, the real face may have states that cross the gap.", "Another cut of this face gives 0.67 J/m², as the mean of its two sides."]}, "run_times": {"this_property": ["The learned potential PET-OMat, first guess at the structure, which DFT may not use (7 atoms): 12 s on 4 vCPUs (Intel Xeon).", "The learned potential PET-OMat, screening and relaxations of candidate slabs, 4 runs (at most 128 atoms): from 30 s (1 face) to 1.7 min (13 faces) on 16 vCPUs, summing to 3.9 min.", "r²SCAN+rVV10 single point, 19 runs: from 16 s (14 atoms, 60 k-points) to 2.4 min (84 atoms, 6 k-points, cell with vacuum) on 16 vCPUs (Intel Xeon), summing to 19 min.", "r²SCAN+rVV10 single point, 6 runs: from 28 s (7 atoms, 144 k-points) to 59 s (21 atoms, 8 k-points, cell with vacuum) on 4 vCPUs (Intel Xeon), summing to 4.2 min.", "r²SCAN+rVV10 relaxation in a fixed cell, 10 runs (cell with vacuum): from 51 s (28 atoms, 9 k-points, 5 steps) to 4.6 min (84 atoms, 6 k-points, 6 steps) on 16 vCPUs (Intel Xeon), summing to 17 min.", "r²SCAN+rVV10 single point with band energies, 5 runs (cell with vacuum): from 1.8 min (28 atoms, 18 k-points, bands at 18 k-points) to 7.5 min (84 atoms, 6 k-points, bands at 12 k-points) on 16 vCPUs (Intel Xeon), summing to 16 min.", "r²SCAN+rVV10 single point with band energies, 2 runs (7 atoms, bands at 1 k-point): 12 s (75 k-points) and 14 s (72 k-points) on 4 vCPUs (Intel Xeon).", "HSE06 single point with band energies (7 atoms, 75 k-points, bands at 3 k-points): 30 s on 16 vCPUs (AMD EPYC).", "HSE06 single point, 5 runs (cell with vacuum): from 2.0 min (21 atoms, 8 k-points) to 8.6 min (56 atoms, 4 k-points) on 16 vCPUs (Intel Xeon), summing to 17 min.", "Together these used 20 vCPU-hours.", "These runs were for 6 cuts of its faces together."]}}